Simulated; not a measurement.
{"reaction": "BMe2(OEt) → BMe(OEt) + Me", "what": "Loss of Me from ethoxydimethylborane as a radical, in the gas", "ligands": {"Me": "methyl", "OEt": "ethoxo"}, "about": "Each species is calculated as one uncharged molecule in vacuum, in its lowest form found, whatever its form in a real solid, liquid or vapour. Molecules are chosen to fill series, and some have never been made.", "series": ["Loss of Me from MMe2(OEt) as a radical, in the gas", "Loss of X from B(OEt)X2 as a radical, in the gas", "Loss of Me from BMe2Z as a radical, in the gas"], "method": {"program": "The DFT code, in Gaussian basis sets, with all electrons and scalar relativity (X2C).", "structures": "Shapes, conformers and spins were searched with the learned potential OrbMol-v2. The lowest few of each spin were then relaxed in PBE0-D3(BJ), which also gave the harmonic vibrations. That used x2c-TZVPPall on C and H, and the energies' basis on other atoms.", "energies": "Single points on those structures, each with a search for lower electronic states, in x2c-TZVPPall (quadruple zeta from K on) with added diffuse functions, and with no counterpoise correction. Open shells are unrestricted, and so is a singlet where that lowers it. Each species has the spin that is lowest in ωB97M-V, which is the main method. ωB97M(2) is a double hybrid.", "CCSD(T)": "On restricted Hartree–Fock orbitals, in x2c-TZVPPall, plus MP2's change on going to x2c-QZVPPall with added diffuse functions. Hf to Hg instead have cc-pwCVTZ-PP and cc-pwCVQZ-PP, with core potentials. The valence is correlated, with any shells just under it, and the rest is frozen. It isn't extrapolated to a complete basis.", "thermal_terms": "An ideal gas at 1 bar, of rigid rotors with PBE0-D3(BJ)'s unscaled harmonic vibrations. The entropy of modes under about 100 cm⁻¹ is damped by Grimme's formula. Only one conformer counts, so entropies and free energies of floppy molecules are rough. All the methods share these terms, and the spin–orbit shift.", "charges_and_bond_orders": "Intrinsic charges and spin populations come from the DFT code's own form of intrinsic atomic orbitals, and bond orders are Wiberg–Mayer indices in similar orbitals.", "spin_orbit_coupling": "Only degenerate radicals' first-order lowering is counted, from their PBE0 orbitals, or for a free atom from the DFT code's built-in PBE atom."}, "check_against_measurements": "This reaction counts as unchecked, as the check had too few cases like it. On 36 measured main-group bond enthalpies (nearly all to H, halogens or alkyls, and none of them to Ga or In), ωB97M-V is off by a mean of 10 kJ/mol (3.1%), and passes the marks that were set beforehand.", "check_of_the_search": "Of 139 random reactions that were searched again, with 2.5 times the effort and other random starts, 0 of 263 species and 2 of 32 saddles came out over 4 kJ/mol lower. The largest fall in a barrier was 41 kJ/mol (13%). The reaction enthalpies moved by a mean of 0.1 kJ/mol (0.04%). That leaves out 1 whose repeat hadn't ended.", "products_less_reactants": {"enthalpy_at_298_K_kJ_per_mol": {"ωB97M-V": 436.2, "PBE0-D3(BJ)": 416.2, "r²SCAN-D4": 396.3, "ωB97M(2)": 432.8, "CCSD(T)": 424.5}, "agreement": "The 5 values agree on its sign. They span 40 kJ/mol, or 9% of ωB97M-V's.", "its_parts_kJ_per_mol": {"ωB97M-V electronic energy": 453.6, "spin–orbit shift": 0.0, "PBE0-D3(BJ) zero-point energy": -23.3, "heating to 298 K": 6.0}, "PBE0-D3(BJ)_entropy_at_298_K_J_per_mol_K": 170, "ωB97M-V_Gibbs_energy_at_1_bar_kJ_per_mol": {"298 K": 386, "500 K": 351, "700 K": 316}, "D3(BJ)_dispersion's_part_of_PBE0's_value_kJ_per_mol": 6.6}, "the_broken_bond_in_PBE0-D3(BJ)": {"ligand": "Me", "distances_Å": {"B–C": 1.576}, "bond_order": 1.0, "relaxed_force_constant_N_per_m": 359, "ligand's_intrinsic_charge_e": -0.16, "ligand's_Bader_charge_e": -0.67, "electronic_energy_to_part_the_unrelaxed_fragments_kJ_per_mol": 482, "their_relaxation_afterwards_kJ_per_mol": {"the rest": -9, "the ligand": -40}}, "ceilings_on_the_rate": {"method": "A rough ceiling, as no path was searched: the equilibrium constant, times the rate at which the two products would rejoin if every collision of hard spheres 5 Å across did so, and at most kT/h. A barrier to rejoining, a change of spin or the need to line up makes the real rate lower, perhaps by powers of ten. It's the forward rate alone, in the high-pressure limit, so a small molecule at a reactor's pressure can be far slower, and a surface far faster. The rates aren't checked against measurements, and an error of 10 kJ/mol changes one 8-fold at 300 °C. The methods share their entropies, whose error can be tenfold too, and isn't in the spread.", "200 °C": {"log10_of_the_rate_per_s": {"ωB97M-V": -29.2, "PBE0-D3(BJ)": -27.0, "r²SCAN-D4": -24.8, "ωB97M(2)": -28.8, "CCSD(T)": -27.9}, "spread_across_methods_in_powers_of_ten": 4.4, "in_ωB97M-V": {"set_by": "the products' parting", "ΔH_kJ_per_mol": 437, "log10_of_the_prefactor_of_exp(−ΔH/RT)_per_s": 19.1}}, "300 °C": {"log10_of_the_rate_per_s": {"ωB97M-V": -20.8, "PBE0-D3(BJ)": -19.0, "r²SCAN-D4": -17.2, "ωB97M(2)": -20.5, "CCSD(T)": -19.7}, "spread_across_methods_in_powers_of_ten": 3.6, "in_ωB97M-V": {"set_by": "the products' parting", "ΔH_kJ_per_mol": 437, "log10_of_the_prefactor_of_exp(−ΔH/RT)_per_s": 19.0}}, "400 °C": {"log10_of_the_rate_per_s": {"ωB97M-V": -14.9, "PBE0-D3(BJ)": -13.4, "r²SCAN-D4": -11.8, "ωB97M(2)": -14.6, "CCSD(T)": -14.0}, "spread_across_methods_in_powers_of_ten": 3.1, "in_ωB97M-V": {"set_by": "the products' parting", "ΔH_kJ_per_mol": 437, "log10_of_the_prefactor_of_exp(−ΔH/RT)_per_s": 19.0}}}, "species": [{"species": "BMe2(OEt)", "name": "ethoxydimethylborane", "formula": "C4H11BO", "spin": "singlet", "starts_relaxed": {"by the learned potential": 32, "by DFT, until clearly higher": 2}, "in_PBE0-D3(BJ)": {"bonds_to_the_centre": [{"ligand": "Me", "count": 2, "distances_Å": {"B–C": 1.576}, "bond_order": 1.0, "relaxed_force_constant_N_per_m": 359, "ligand's_intrinsic_charge_e": -0.16}, {"ligand": "OEt", "count": 1, "distances_Å": {"B–O": 1.361}, "bond_order": 1.2, "relaxed_force_constant_N_per_m": 618, "ligand's_intrinsic_charge_e": -0.17}], "angles_degrees": {"C–B–C": [123], "C–B–O": [116, 121]}, "centre's_charge_e": {"intrinsic": 0.49, "Bader": 2.12}, "dipole_moment_D": 1.32, "highest_filled_level_eV": -8.06, "orbital_gap_eV": 7.84, "zero_point_energy_kJ_per_mol": 390.0, "entropy_at_298_K_J_per_mol_K": 375, "strongest_harmonic_infrared_bands_[cm⁻¹,km/mol]": [[1181, 74], [1340, 164], [1373, 359], [1396, 84], [3137, 91]], "atoms_Å": "B 0.000 0.000 0.000; C 1.153 -1.045 -0.250; H 2.137 -0.603 -0.058; H 1.173 -1.365 -1.298; H 1.060 -1.937 0.369; C -1.160 -0.254 1.025; H -0.750 -0.413 2.028; H -1.881 0.562 1.071; H -1.692 -1.178 0.779; C 0.594 2.891 -2.209; C 0.946 1.545 -1.628; O -0.036 1.181 -0.674; H 0.556 3.649 -1.425; H -0.381 2.856 -2.697; H 1.340 3.193 -2.947; H 0.995 0.788 -2.417; H 1.930 1.580 -1.149"}}, {"species": "BMe(OEt)", "name": "ethoxo(methyl)boron", "formula": "C3H8BO", "spin": "doublet", "⟨S²⟩_in_ωB97M-V": 0.752, "starts_relaxed": {"by the learned potential": 32, "by DFT, until clearly higher": 1}, "in_PBE0-D3(BJ)": {"bonds_to_the_centre": [{"ligand": "Me", "count": 1, "distances_Å": {"B–C": 1.557}, "bond_order": 1.06, "relaxed_force_constant_N_per_m": 369, "ligand's_intrinsic_charge_e": -0.14}, {"ligand": "OEt", "count": 1, "distances_Å": {"B–O": 1.33}, "bond_order": 1.32, "relaxed_force_constant_N_per_m": 694, "ligand's_intrinsic_charge_e": -0.14}], "angles_degrees": {"C–B–O": [124]}, "centre's_charge_e": {"intrinsic": 0.27, "Bader": 1.47}, "centre's_intrinsic_spin_population": 0.89, "dipole_moment_D": 1.11, "highest_filled_level_eV": -5.04, "orbital_gap_eV": 4.13, "zero_point_energy_kJ_per_mol": 288.5, "entropy_at_298_K_J_per_mol_K": 350, "strongest_harmonic_infrared_bands_[cm⁻¹,km/mol]": [[1372, 161], [1405, 92], [1433, 66], [1472, 108], [1516, 50]], "atoms_Å": "B 0.000 0.000 0.000; C -0.973 0.777 -0.934; H -0.415 1.407 -1.632; H -1.677 1.402 -0.375; H -1.540 0.074 -1.550; C 0.086 -1.789 2.878; C 0.842 -0.696 2.166; O -0.043 0.048 1.329; H 0.753 -2.321 3.560; H -0.740 -1.375 3.456; H -0.317 -2.507 2.162; H 1.653 -1.105 1.558; H 1.266 0.014 2.879"}}, {"species": "Me", "name": "methyl radical", "formula": "CH3", "smiles": "[CH3]", "spin": "doublet", "⟨S²⟩_in_ωB97M-V": 0.753}], "run_times": ["search over shapes, conformers and spins, with the learned potential OrbMol-v2, 3 runs (4 to 17 atoms): 14 to 146 s each on 4 vCPUs (AMD EPYC).", "PBE0-D3(BJ) relaxations and vibrations, in the DFT code (17 atoms): 32 s on 8 vCPUs (AMD EPYC).", "single points in four functionals, with PBE0's charges and bond orders, in the DFT code (17 atoms): 38 s on 8 vCPUs (AMD EPYC).", "PBE0-D3(BJ) relaxations and vibrations, in the DFT code, 2 runs (4 to 13 atoms): 14 to 112 s each on 4 vCPUs (AMD EPYC, Intel Xeon).", "single points in four functionals, with PBE0's charges and bond orders, in the DFT code, 2 runs (4 to 13 atoms): 15 to 83 s each on 4 vCPUs (AMD EPYC).", "CCSD(T) in a triple-zeta basis, and MP2 in a quadruple-zeta one, in the DFT code, 2 runs (13 to 17 atoms): 101 to 162 s each on 16 vCPUs (AMD EPYC).", "CCSD(T) in a triple-zeta basis, and MP2 in a quadruple-zeta one, in the DFT code (4 atoms): 4 s on 4 vCPUs (AMD EPYC).", "PBE0-D3(BJ) single points of the two unrelaxed fragments, in the DFT code (13 atoms): 7 s on 4 vCPUs (AMD EPYC)."]}